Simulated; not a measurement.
{"material": "amorphous Al₆₉Y₃₁ oxide", "family": "silicate glasses and oxynitrides", "design": {"base": "Al", "second": "Y", "second_percent": 31, "third": null, "third_percent": 0, "fourth": null, "fourth_percent": 0, "nitrogen": 0}, "nominal_atomic_percent": {"Al": 27.6, "O": 60.0, "Y": 12.4}, "method": "One cell of this glass, which learned potentials quenched from the melt and DFT then relaxed. One cell's values scatter about the glass's. Springs kept the hot anions from pairing. So fast a quench leaves more disorder than a real glass has, and the composition may really crystallise or unmix. VASP then calculated the cells in r²SCAN+rVV10 at one k-point, without spin. A cell counts as relaxed if no force is over 0.15 eV/Å. A learned potential proposes how the ions follow a strain or a field, and directions in which it slides are pinned. That can leave one cell's modulus a fifth too high. The moduli are Voigt's averages, an upper bound. Neighbours are counted within 1.32 times the cation's usual distance to its three nearest anions, and their means are over the cations. The mean bond length averages each kind of bond's median. The formation energy is from the elements' crystals and molecules, whose runs had their own cutoff and k-meshes, with no correction. The electrons' responses are plain r²SCAN's. The spectrum is of independent electrons on a finer mesh, with the empty bands raised by HSE06's shift. Tauc's line is fitted where α is 30,000 to 200,000 per cm, and no gap is given where it ends well below the cells' lowest transitions. The index is at 633 nm, from ε∞ in a finite field, with that spectrum's dispersion.", "check_against_measurements": {"summary": "Against measurements on dense films and bulk glasses of oxides and oxynitrides, this method's mean error, and its root-mean-square error in a change, were: density 1% low and 5% (45 cases); Young's modulus 18% low and 21% (29 cases); index 1% high and 3% (34 cases); dielectric constant κ 3% low and 37% (76 cases); Tauc gap 13% low and 23% (31 cases, and 1 with no value). Over amorphous materials of all sorts, they were 1% high and 2% for 50 bond lengths, and 1% high and 13% for 53 coordination numbers. No formation energy or thermal conductivity was compared.", "properties": {"density": {"bar": "met", "least_change_taken_as_resolved": "12%"}, "Young's modulus": {"bar": "missed, with an error in a change of 21% (23% among films), against a bar of 11% and 64% for predicting no change", "least_change_taken_as_resolved": "26%"}, "refractive index": {"bar": "missed, with an error in a change of 4.1% among films, against a bar of 3.5% and 19% for predicting no change", "least_change_taken_as_resolved": "7%"}, "dielectric constant κ": {"bar": "missed, with an error in a change of 37% (45% among films), against a bar of 15% and 90% for predicting no change", "least_change_taken_as_resolved": "45%"}, "Tauc gap": {"bar": "missed, with an error in a change of 23%, against a bar of 9% and 39% for predicting no change", "least_change_taken_as_resolved": "26%"}, "mean bond length": {"bar": "missed, with an error in a change of 2.7% among films, against a bar of 2% and 22% for predicting no change", "least_change_taken_as_resolved": "4%"}, "mean coordination number": {"bar": "missed, with an error in a change of 13% (15% among films), against a bar of 10% and 69% for predicting no change", "least_change_taken_as_resolved": "17%"}}}, "atoms_in_the_cell": {"Al": 27, "O": 60, "Y": 13}, "density_g_per_cm3": 3.948, "youngs_modulus_gpa": 120.344, "mean_coordination": 5.175, "mean_bond_length_angstrom": 2.018, "formation_energy_ev_per_atom": -3.447, "static_dielectric_constant": 14.043, "refractive_index": 1.79, "tauc_gap_ev": 5.71, "bulk_modulus_gpa": 112.792, "shear_modulus_gpa": 45.51, "electronic_dielectric_constant": 3.143, "hse06_gap_between_levels_at_gamma_ev": 5.367, "failures": [], "structure_from_the_learned_potential": {"cubic_cell_side_angstrom": 10.614, "positions_angstrom": {"Al": [[10.475, 2.469, 10.107], [4.102, 0.714, 9.765], [7.521, 6.723, 3.031], [8.011, 9.797, 2.712], [7.303, 3.773, 3.274], [7.028, 6.054, 10.606], [5.889, 8.562, 8.98], [0.597, 7.312, 6.649], [1.381, 10.192, 4.938], [6.863, 5.568, 5.854], [9.699, 5.558, 0.733], [9.569, 8.88, 0.23], [9.784, 8.632, 4.585], [7.333, 2.476, 10.539], [5.313, 3.05, 5.395], [0.714, 1.958, 6.926], [9.203, 2.119, 2.36], [2.986, 7.052, 9.051], [6.29, 10.355, 0.827], [3.315, 1.863, 7.374], [8.97, 7.128, 9.003], [3.58, 8.976, 0.472], [2.128, 2.47, 4.525], [5.891, 0.432, 7.052], [7.175, 8.917, 6.151], [4.858, 5.741, 2.093], [7.892, 4.019, 8.542]], "O": [[2.698, 10.329, 10.258], [4.876, 1.839, 6.582], [7.0, 9.448, 7.853], [7.04, 0.816, 10.239], [6.946, 7.261, 5.968], [7.7, 5.359, 4.199], [4.787, 10.455, 8.359], [5.284, 4.77, 5.806], [9.484, 8.945, 9.038], [0.139, 4.329, 10.503], [4.843, 0.938, 0.745], [5.342, 5.833, 0.366], [0.819, 1.275, 5.059], [7.714, 2.77, 1.608], [2.338, 1.827, 2.785], [5.314, 9.079, 0.022], [6.658, 2.529, 4.401], [7.19, 7.425, 9.479], [7.99, 5.83, 1.516], [8.772, 2.663, 9.429], [10.121, 0.703, 7.284], [0.914, 2.553, 8.685], [3.514, 3.647, 1.041], [0.496, 9.035, 0.97], [0.73, 9.06, 6.157], [0.151, 5.76, 2.177], [1.853, 7.952, 8.042], [8.507, 8.186, 3.285], [3.15, 9.2, 2.142], [8.562, 9.7, 5.373], [1.404, 4.039, 4.064], [10.204, 3.309, 6.439], [1.449, 5.775, 6.246], [8.401, 5.323, 9.641], [6.289, 10.204, 2.627], [3.733, 2.241, 9.026], [2.261, 2.914, 6.443], [5.666, 9.804, 5.735], [5.704, 4.27, 2.619], [0.024, 2.298, 1.387], [10.428, 0.607, 10.183], [3.173, 5.917, 2.703], [7.405, 1.319, 7.041], [6.441, 3.621, 9.551], [5.806, 7.096, 2.834], [3.695, 7.521, 5.184], [2.283, 0.448, 7.343], [3.105, 10.185, 4.832], [8.095, 9.509, 0.953], [9.724, 7.136, 0.023], [10.094, 6.505, 7.825], [10.132, 7.045, 5.159], [4.485, 7.707, 8.38], [3.85, 3.055, 4.417], [2.784, 7.47, 0.128], [0.552, 9.327, 3.6], [8.998, 0.575, 3.109], [7.765, 4.576, 6.948], [2.794, 5.343, 8.836], [9.079, 3.233, 3.696]], "Y": [[3.218, 5.411, 4.998], [0.909, 9.981, 8.612], [0.844, 4.666, 8.109], [1.522, 7.545, 2.187], [1.27, 0.31, 1.528], [4.527, 2.324, 2.428], [10.15, 4.861, 4.881], [8.832, 1.484, 5.414], [1.562, 4.018, 1.877], [4.654, 8.941, 3.781], [3.497, 9.04, 6.742], [4.311, 4.19, 9.798], [8.523, 0.337, 8.668]]}}, "structure_relaxed_by_dft": {"cubic_cell_side_angstrom": 10.615, "positions_angstrom": {"Al": [[10.472, 2.467, 10.111], [4.1, 0.72, 9.774], [7.53, 6.73, 3.045], [8.017, 9.8, 2.713], [7.305, 3.773, 3.276], [7.037, 6.077, 0.007], [5.888, 8.566, 8.985], [0.609, 7.314, 6.637], [1.381, 10.206, 4.945], [6.867, 5.572, 5.854], [9.697, 5.556, 0.734], [9.57, 8.871, 0.231], [9.802, 8.652, 4.601], [7.323, 2.467, 10.54], [5.318, 3.05, 5.405], [0.713, 1.954, 6.929], [9.205, 2.124, 2.354], [2.984, 7.051, 9.036], [6.294, 10.352, 0.829], [3.314, 1.858, 7.378], [8.968, 7.121, 8.995], [3.576, 8.97, 0.471], [2.131, 2.472, 4.53], [5.895, 0.438, 7.066], [7.181, 8.926, 6.155], [4.865, 5.74, 2.094], [7.886, 4.014, 8.548]], "O": [[2.702, 10.328, 10.266], [4.873, 1.836, 6.586], [6.992, 9.455, 7.855], [7.054, 0.802, 10.246], [6.962, 7.269, 5.954], [7.701, 5.357, 4.202], [4.791, 10.465, 8.371], [5.285, 4.774, 5.809], [9.486, 8.942, 9.036], [0.134, 4.328, 10.501], [4.858, 0.947, 0.743], [5.352, 5.828, 0.368], [0.818, 1.284, 5.064], [7.711, 2.774, 1.607], [2.337, 1.825, 2.791], [5.31, 9.08, 0.024], [6.667, 2.533, 4.415], [7.189, 7.429, 9.473], [7.996, 5.842, 1.529], [8.771, 2.667, 9.442], [10.129, 0.695, 7.282], [0.907, 2.545, 8.686], [3.524, 3.641, 1.043], [0.499, 9.018, 0.967], [0.699, 9.065, 6.137], [0.15, 5.757, 2.177], [1.863, 7.96, 8.013], [8.511, 8.195, 3.299], [3.151, 9.194, 2.143], [8.565, 9.713, 5.38], [1.407, 4.043, 4.067], [10.195, 3.305, 6.443], [1.453, 5.768, 6.247], [8.386, 5.32, 9.65], [6.291, 10.209, 2.63], [3.713, 2.24, 9.032], [2.259, 2.909, 6.444], [5.666, 9.808, 5.741], [5.702, 4.268, 2.634], [0.025, 2.298, 1.381], [10.42, 0.601, 10.188], [3.176, 5.908, 2.692], [7.405, 1.329, 7.051], [6.427, 3.586, 9.528], [5.812, 7.096, 2.843], [3.665, 7.527, 5.165], [2.282, 0.44, 7.329], [3.108, 10.197, 4.824], [8.091, 9.497, 0.957], [9.716, 7.131, 0.015], [10.096, 6.516, 7.811], [10.166, 7.047, 5.126], [4.49, 7.706, 8.373], [3.854, 3.054, 4.424], [2.776, 7.469, 0.111], [0.556, 9.358, 3.592], [9.014, 0.575, 3.094], [7.761, 4.584, 6.956], [2.787, 5.341, 8.831], [9.082, 3.238, 3.689]], "Y": [[3.218, 5.405, 4.994], [0.907, 9.982, 8.622], [0.839, 4.66, 8.1], [1.523, 7.54, 2.204], [1.246, 0.292, 1.559], [4.528, 2.314, 2.439], [10.153, 4.866, 4.881], [8.831, 1.505, 5.423], [1.57, 4.02, 1.877], [4.654, 8.95, 3.776], [3.515, 9.049, 6.73], [4.311, 4.191, 9.797], [8.531, 0.334, 8.669]]}}, "run_times": ["melt and quench on the learned potential PET-MAD-S 1.6 (with VASP's single points, to correct its pressure), 5 runs (100 atoms): 6,288 to 6,610 s each on 4 vCPUs (AMD EPYC).", "r²SCAN+rVV10 relaxation in VASP, 6 runs (100 atoms): 213 to 367 s each on 16 vCPUs (Intel Xeon).", "r²SCAN response to a field in VASP, 4 runs (100 atoms): 639 to 1,488 s each on 16 vCPUs (AMD EPYC, Intel Xeon).", "r²SCAN+rVV10 force constants in VASP, 4 runs (100 atoms): 425 to 696 s each on 16 vCPUs (AMD EPYC).", "r²SCAN+rVV10 elastic constants in VASP, 6 runs (100 atoms): 572 to 1,170 s each on 16 vCPUs (AMD EPYC, Intel Xeon).", "HSE06 levels in VASP, 4 runs (100 atoms): 166 to 204 s each on 16 vCPUs (AMD EPYC, Intel Xeon).", "r²SCAN optical spectrum in VASP, 4 runs (100 atoms): 491 to 944 s each on 16 vCPUs (Intel Xeon).", "melt and quench on the learned potential PET-MAD-S 1.6 (100 atoms): 6,964 s on 4 vCPUs (AMD EPYC)."]}